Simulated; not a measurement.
{"formula": "Mn2CuAl", "space_group": "P4mm", "property": "electric field gradients and quadrupole couplings", "method": {"name": "r²SCAN", "program": "dft", "known_error": "In our tests on 74 crystals, none a known magnet or with a U, 83 quadrupole couplings lay typically 10% from the measured ones, but small ones can be far off, and in four salts with nearly degenerate d orbitals Fe's Mössbauer splittings were mostly 1.6 to 3 times too large."}, "notes": ["The gradients are for atoms at rest. Vzz is the tensor's principal value of largest size. A coupling is the size of eQVzz/h, for the isotope's tabulated quadrupole moment Q (Stone, IAEA, INDC(NDS)-0833, 2021). A site's number counts its element's sites in the structure's order.", "The gradients are those of the magnetic state, whose order, uneven filling of the orbitals or slight distortion can give a site a gradient or an asymmetry that the structure's symmetry forbids. Where it makes a site's atoms differ, the largest is given. An NQR line leaves out the hyperfine field of that order, which would split it.", "The remaining notes are on the crystal's structure and ground state.", "r²SCAN can give a metal moments that are too large, or that the real one lacks, and can choose the wrong order.", "r²SCAN's large moments on Mn made several metals' volumes over 5% too large in our tests."], "caution": "Some of these results are doubtful; see the notes after them.", "structure": {"cell": {"a": 2.991, "c": 6.017}, "sites": [["Mn", "1a", 0, 0, 0], ["Mn", "1b", 0.5, 0.5, 0.2436], ["Cu", "1a", 0, 0, 0.4899], ["Al", "1b", 0.5, 0.5, 0.7299]], "relaxed_in": "r²SCAN", "starting_structure": "a calculated one from the Alexandria database"}, "values": {"sites": {"Mn1": {"Vzz_1e21_V_per_m2": 0.33, "asymmetry": 0.0, "isotope": "55Mn", "quadrupole_coupling_size_MHz": 2.65, "highest_NQR_line_MHz": 0.795}, "Mn2": {"Vzz_1e21_V_per_m2": 0.09, "asymmetry": 0.0, "isotope": "55Mn", "quadrupole_coupling_size_MHz": 0.744, "highest_NQR_line_MHz": 0.223}, "Cu": {"Vzz_1e21_V_per_m2": -1.37, "asymmetry": 0.0, "Vzz_axis": "along c", "isotope": "63Cu", "quadrupole_coupling_size_MHz": 7.3, "highest_NQR_line_MHz": 3.65}, "Al": {"Vzz_1e21_V_per_m2": -0.69, "asymmetry": 0.0, "isotope": "27Al", "quadrupole_coupling_size_MHz": 2.43, "highest_NQR_line_MHz": 0.73}}}, "ground_state": {"method": "r²SCAN", "program": "dft", "energy_above_hull_meV_per_atom": 67, "magnetic_order": "ferrimagnetic"}, "notes_on_the_results": {"notes": ["By Löwdin's projections, Cu's d orbitals hold 9.72 electrons, and dxy + dx²−y² − (dxz + dyz)/2 − dz² is −0.01, with z along the axis of Vzz. These counts move charge from anions to cations, so they compare only between sites with like neighbours, and to about 0.03 electron. A positive imbalance makes Vzz more positive, but uneven p orbitals, which aren't counted, often outweigh it.", "At Mn1, Mn2 and Al, a coarser mesh of k-points may change the gradient by up to a quarter, or by 0.04 × 10²¹ V/m² where it is small."]}, "run_times": {"this_property": ["r²SCAN single point with electric field gradients, 2 runs (4 atoms, spin-polarised): 46 s (7,056 k-points) and 74 s (18,772 k-points) on 16 vCPUs (AMD EPYC).", "r²SCAN single point (4 atoms, 3,872 k-points, spin-polarised): 3.4 min on 4 vCPUs (Intel Xeon).", "Together these used 46 vCPU-minutes."]}}